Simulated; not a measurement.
{"formula": "LaRh3", "space_group": "R-3m", "property": "shifts of the vibrations at Γ with pressure", "method": {"name": "harmonic modes at Γ, from force constants by perturbation theory in r²SCAN, in cells with 2% less and more volume, with the shape and atoms relaxed", "program": "The DFT code, with our own scripts for the modes and their slopes", "known_error": "In our only test on a metal, Sb, the slope was nearly twice the measured one, while in 14 insulators without moments, half of 62 measured slopes, all under 10 cm⁻¹ per GPa, were met within 0.4."}, "notes": ["A Grüneisen parameter is −d ln ν/d ln V, and a slope is that times the frequency over the bulk modulus, both at zero pressure and 0 K.", "Under 50 cm⁻¹ neither a Grüneisen parameter nor a slope counts as a value, since a small error in the forces can change them much.", "In our tests, two codes' Grüneisen parameters differed by up to 0.15 for lines above 170 cm⁻¹, and mostly by up to 0.4 for those from 90 to 150, and none under 90 was compared. For a line near 90 cm⁻¹ that pressure softens fast, they were −5.9 and −4.4.", "In our tests on 20 non-magnetic metals in r²SCAN, 1.5 times the k-points along each axis changed the highest line's Grüneisen parameter by 3% or less in 18, and by 10 and 14% in the other two.", "The k-points can move a metal's low modes far: in our tests a denser mesh raised one by half in one metal, and made a large imaginary one real in another."], "caution": "Some of these results are doubtful; see the notes after them.", "values": {"highest_mode_slope_cm-1_per_GPa": 3.8, "highest_mode_gruneisen_parameter": 2.31, "least_gruneisen_parameter_of_modes_from_50_cm-1": -1.1, "modes": [{"frequency_cm-1": 42, "symmetry": "Eg", "allowed_in": "Raman", "gruneisen_parameter": null, "slope_cm-1_per_GPa": null, "kinetic_energy_and_motion": "Rh 99%"}, {"frequency_cm-1": 67, "symmetry": "Eu", "allowed_in": "infrared", "gruneisen_parameter": 1.9, "slope_cm-1_per_GPa": 0.8, "kinetic_energy_and_motion": "La 65%, Rh 35%"}, {"frequency_cm-1": 69, "symmetry": "Eg", "allowed_in": "Raman", "gruneisen_parameter": 1.7, "slope_cm-1_per_GPa": 0.8, "kinetic_energy_and_motion": "Rh 84%, La 16%"}, {"frequency_cm-1": 76, "symmetry": "A1u", "allowed_in": "neither Raman nor infrared", "gruneisen_parameter": -1.1, "slope_cm-1_per_GPa": -0.5, "kinetic_energy_and_motion": "Rh 100%"}, {"frequency_cm-1": 84, "symmetry": "A2u", "allowed_in": "infrared", "gruneisen_parameter": 1.9, "slope_cm-1_per_GPa": 1.0, "kinetic_energy_and_motion": "La 73%, Rh 27%"}, {"frequency_cm-1": 85, "symmetry": "A2g", "allowed_in": "neither Raman nor infrared", "gruneisen_parameter": -0.9, "slope_cm-1_per_GPa": -0.5, "kinetic_energy_and_motion": "Rh 100%"}, {"frequency_cm-1": 97, "symmetry": "Eu", "allowed_in": "infrared", "gruneisen_parameter": 1.9, "slope_cm-1_per_GPa": 1.2, "kinetic_energy_and_motion": "La 50%, Rh 50%"}, {"frequency_cm-1": 108, "symmetry": "A1g", "allowed_in": "Raman", "gruneisen_parameter": 1.4, "slope_cm-1_per_GPa": 0.9, "kinetic_energy_and_motion": "La 98%"}, {"frequency_cm-1": 108, "symmetry": "Eu", "allowed_in": "infrared", "gruneisen_parameter": 1.9, "slope_cm-1_per_GPa": 1.3, "kinetic_energy_and_motion": "Rh 62%, La 38%"}, {"frequency_cm-1": 120, "symmetry": "A2u", "allowed_in": "infrared", "gruneisen_parameter": 1.2, "slope_cm-1_per_GPa": 0.9, "kinetic_energy_and_motion": "La 95%"}, {"frequency_cm-1": 123, "symmetry": "Eg", "allowed_in": "Raman", "gruneisen_parameter": 1.7, "slope_cm-1_per_GPa": 1.3, "kinetic_energy_and_motion": "La 79%, Rh 21%"}, {"frequency_cm-1": 124, "symmetry": "Eu", "allowed_in": "infrared", "gruneisen_parameter": 1.9, "slope_cm-1_per_GPa": 1.5, "kinetic_energy_and_motion": "Rh 94%"}, {"frequency_cm-1": 146, "symmetry": "Eu", "allowed_in": "infrared", "gruneisen_parameter": 2.2, "slope_cm-1_per_GPa": 2.0, "kinetic_energy_and_motion": "Rh 92%"}, {"frequency_cm-1": 154, "symmetry": "A1g", "allowed_in": "Raman", "gruneisen_parameter": 1.9, "slope_cm-1_per_GPa": 1.8, "kinetic_energy_and_motion": "Rh 99%"}, {"frequency_cm-1": 162, "symmetry": "Eg", "allowed_in": "Raman", "gruneisen_parameter": 2.2, "slope_cm-1_per_GPa": 2.2, "kinetic_energy_and_motion": "Rh 98%"}, {"frequency_cm-1": 169, "symmetry": "A1g", "allowed_in": "Raman", "gruneisen_parameter": 2.1, "slope_cm-1_per_GPa": 2.2, "kinetic_energy_and_motion": "Rh 99%"}, {"frequency_cm-1": 177, "symmetry": "Eg", "allowed_in": "Raman", "gruneisen_parameter": 2.36, "slope_cm-1_per_GPa": 2.7, "kinetic_energy_and_motion": "Rh 97%"}, {"frequency_cm-1": 189, "symmetry": "A2u", "allowed_in": "infrared", "gruneisen_parameter": 2.63, "slope_cm-1_per_GPa": 3.2, "kinetic_energy_and_motion": "Rh 100%"}, {"frequency_cm-1": 191, "symmetry": "Eu", "allowed_in": "infrared", "gruneisen_parameter": 2.14, "slope_cm-1_per_GPa": 2.6, "kinetic_energy_and_motion": "Rh 98%"}, {"frequency_cm-1": 223, "symmetry": "A2u", "allowed_in": "infrared", "gruneisen_parameter": 2.01, "slope_cm-1_per_GPa": 2.9, "kinetic_energy_and_motion": "Rh 99%"}, {"frequency_cm-1": 247, "symmetry": "A2u", "allowed_in": "infrared", "gruneisen_parameter": 2.5, "slope_cm-1_per_GPa": 3.9, "kinetic_energy_and_motion": "Rh 100%"}, {"frequency_cm-1": 259, "symmetry": "A1g", "allowed_in": "Raman", "gruneisen_parameter": 2.31, "slope_cm-1_per_GPa": 3.8, "kinetic_energy_and_motion": "Rh 100%"}], "bulk_modulus_GPa": 157, "percent_change_of_axes_for_1_percent_of_volume": {"a": 0.33, "c": 0.35}}, "structure": {"cell": {"a": 5.318, "c": 26.576}, "sites": [["La", "3a", 0, 0, 0], ["La", "6c", 0, 0, 0.1382], ["Rh", "3b", 0, 0, 0.5], ["Rh", "6c", 0, 0, 0.3324], ["Rh", "18h", 0.1674, 0.8326, 0.2525]], "relaxed_in": "r²SCAN", "starting_structure": "a measured one from the Crystallography Open Database"}, "ground_state": {"method": "r²SCAN", "program": "dft", "energy_above_hull_meV_per_atom": 0, "magnetic_order": "none"}, "notes_on_the_results": {"notes": ["If it's really a metal, free electrons largely hide the infrared lines.", "A separate calculation of its harmonic spectrum, by frozen waves, found no imaginary mode at its own wavevectors."]}, "run_times": {"this_property": ["r²SCAN relaxation in a fixed cell, 5 runs (12 atoms, 500 k-points): from 13 s (3 steps) to 20 s (4 steps) on 16 vCPUs, summing to 77 s.", "r²SCAN DFPT Γ-point phonons with their ground state, 3 runs (12 atoms, 500 k-points): 44 to 63 min each on 16 vCPUs, summing to 2.5 h.", "Together these used 41 vCPU-hours."]}}